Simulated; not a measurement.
{"formula": "Ra2MnPuO6", "space_group": "Fm-3m", "property": "Bader charges", "method": {"name": "r²SCAN+U (U = 1.7 eV on Mn and 1 eV on Pu), with Bader's analysis of the density", "program": "our DFT code", "known_error": "In our tests on over 100 crystals, our DFT code's and VASP's mean charges of an element differed by 0.01 e in the median, and by about 0.3 e at most, in perchlorates, where our DFT code's match a calculation with all the electrons."}, "notes": ["A Bader charge is not an oxidation state: in a salt it's usually smaller, and in an alloy it also counts how the atoms share the space.", "Our own script averages the atoms' charges, and gives any maximum of the density on a bond between two like atoms of a non-metal or metalloid to those atoms.", "The values leave out spin–orbit coupling.", "The remaining notes are on the crystal's structure and ground state.", "Nearly all the compounds of Ra from which the hull is built are copies of like elements' compounds, so a missing competing phase is likelier than usual.", "In our tests on oxides, the gap in r²SCAN with a U missed measured ones by 0.5 eV on average, and was about as often too wide as too narrow.", "With spin–orbit coupling a gap in r²SCAN+U is usually too narrow, so it needn't be nearer the real one than the gap without.", "r²SCAN+U can choose the wrong magnetic order, or give one to a crystal that really has none."], "caution": "The crystal's structure or ground state is in some doubt; see the notes after the results.", "structure": {"cell": {"a": 8.38}, "sites": [["Ra", "8c", 0.25, 0.25, 0.25], ["Mn", "4a", 0, 0, 0], ["Pu", "4b", 0.5, 0.5, 0.5], ["O", "24e", 0.2344, 0, 0]], "relaxed_in": "r²SCAN+U (U = 1.7 eV on Mn and 1 eV on Pu)", "starting_structure": "a guess, made by putting other elements into another crystal's structure, with its cell estimated from like compounds, by learned potentials and a fit to DFT's volumes"}, "values": {"mean_charges_e": {"Ra": 1.61, "Mn": 1.98, "Pu": 2.38, "O": -1.26}, "mean_basin_volumes_Å3": {"Ra": 24.2, "Mn": 7.1, "Pu": 15.2, "O": 12.7}}, "ground_state": {"method": "r²SCAN+U", "program": "our DFT code", "energy_above_hull_meV_per_atom": 51, "magnetic_order": "antiferromagnetic", "kind_of_order_is_decided_in_this_method": false}, "notes_on_the_results": {"notes": ["The remaining notes are on the crystal's structure and ground state.", "The ground state's moments on plutonium are the spins alone, without the orbital moments that spin–orbit coupling brings. The real moments on plutonium, and their order, may be quite different, or they may vanish.", "The magnetic order is undecided, since the states that were compared may fill their orbitals differently.", "An order of the f orbitals shifts atoms by up to 0.02 Å, which is averaged out in the structure that is given."]}, "run_times": {"this_property": ["Our DFT code, r²SCAN+U single point with Bader charges (20 atoms, 140 k-points, spin-polarised): 79 s on 16 vCPUs (Intel Xeon)."]}}